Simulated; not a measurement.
{"formula": "Ba2IrNSe", "space_group": "P4/mmm", "property": "relaxed structure and formation energy", "method": {"name": "r²SCAN+rVV10", "program": "our DFT code"}, "notes": ["A learned potential took the relaxation's first steps, and DFT finished it. No distortion of lower symmetry was looked for, except any that an order of spins or orbitals brings, so the crystal may be unstable against one.", "The hull is built from a list of measured and predicted phases of these elements, in the same method. Most of those were relaxed by a learned potential and then loosely by DFT, which in a few left the potential's cell as it was.", "In our tests the cohesive energies of 22 transition metals missed by 0.4 eV per atom on average, and a compound carries its elements' errors in proportion.", "The states at the Fermi level are averaged over about 0.1 eV.", "The formation energy is relative to bcc Ba, fcc Ir, N₂ molecules and trigonal Se.", "Our list of phases has no other structure of this formula, so none was compared."], "values": {"formation_energy_eV_per_atom": -1.297, "energy_above_hull_meV_per_atom": 88, "cohesive_energy_eV_per_atom": 5.21, "band_gap_eV": 0.0, "states_at_fermi_level_per_eV_per_atom": 0.15, "unenhanced_sommerfeld_coefficient_mJ_per_K2_per_mol_of_atoms": 0.36, "density_g_per_cm3": 7.48, "volume_Å3_per_atom": 24.86, "magnetic_order": "none", "formation_energy_with_spin_orbit_eV_per_atom": -1.283, "band_gap_with_spin_orbit_eV": 0.0, "states_at_fermi_level_with_spin_orbit_per_eV_per_atom": 0.16, "dimensions_of_bonding": 3, "is_polar": false, "nearest_neighbours_Å": {"Ir–N": 1.88, "Ba–N": 2.87, "Ba–Se": 3.44}, "neighbours": {"Ba": "2 N at 2.87 Å (180° apart), 4 Ir at 3.44 Å and 4 Se at 3.44 Å [BaN₂Se₄ octahedron, angles 66 to 114°]", "Ir": "2 N at 1.88 Å (180° apart)", "N": "2 Ir at 1.88 Å (180° apart) and 4 Ba at 2.87 Å", "Se": "8 Ba at 3.44 Å"}, "shortest_distances_of_other_pairs_Å": {"Ba–Ba": 3.76, "Ir–Ir": 3.76}, "lowest_mixture_of_other_formulas": [{"formula": "BaIrN", "space_group": "P4/mmm", "share_of_atoms": 0.6, "formation_energy_eV_per_atom": -0.712, "structure_is_from": "our own calculations"}, {"formula": "BaSe", "space_group": "Fm-3m", "share_of_atoms": 0.4, "formation_energy_eV_per_atom": -2.395, "structure_is_from": "the Materials Project"}], "energy_above_that_mixture_meV_per_atom": 88}, "structure": {"cell": {"a": 5.748, "c": 3.763}, "sites": [["Ba", "2e", 0, 0.5, 0.5], ["Ir", "1a", 0, 0, 0], ["N", "1b", 0, 0, 0.5], ["Se", "1c", 0.5, 0.5, 0]], "relaxed_in": "r²SCAN+rVV10", "before_relaxation": {"source": "a calculated one from the Alexandria database", "space_group": "P4/mmm", "cell": {"a": 5.843, "c": 3.808}, "sites": [["Ba", "2e", 0, 0.5, 0.5], ["Ir", "1a", 0, 0, 0], ["N", "1b", 0, 0, 0.5], ["Se", "1c", 0.5, 0.5, 0]]}}, "notes_on_the_results": {"notes": ["The values with spin–orbit coupling rest on a further run, with no atom moved. All the others leave it out. In our tests on six compounds, our DFT code and VASP differed by 0.01 eV per atom on average in the coupling's effect on the formation energy. The coupling's change in the states at the Fermi level is only rough, above all near a band's edge, since its tetrahedra aren't corrected for the bands' curvature.", "Spin–orbit coupling's change in the crystal's energy is from a second pair of runs, with it and without it, on a k-mesh about twice as fine as usual for those. On the usual one, the run without it missed the ground state's energy by 19 meV per atom, and on the finer one by under 1. The coupling's change in the formation energy differs by 17 meV per atom between the two meshes, and no finer one was tried. Its other changes are from the first pair.", "Through its 2 N and 4 Se, Ba shares faces with 4 Ba, edges with 4 Ba, and corners with 14 Ba (Ba–Se/N–Ba 107 to 180°). That count leaves out Ir.", "No lower state came from starting with parallel spins. The relaxation ended with a net 0.13 μB in its cell of 5 atoms, which counts as only a trace, so the final run had no spin."], "on_the_method": {"known_error": "On compounds with a large volume per atom in our tests, it missed measured formation enthalpies by 0.06 eV per atom and volumes by 1.7% on average. Its competing phases and elements may have used any of our builds. Put on one zero, their energies agreed within 0.13 meV per atom in nine of ten, but about one magnetic run in fifty ended in another state."}}, "run_times": {"relaxation_and_ground_state": ["The learned potential PET-MAD, first guess at the structure, which DFT may not use (5 atoms): 15 s on 4 vCPUs (AMD EPYC).", "Our DFT code, r²SCAN+rVV10 single point, 5 runs (5 atoms): from 7 s (250 k-points, spin-polarised, light settings) to 19 s (648 k-points) on 4 vCPUs (Intel Xeon), summing to 55 s.", "Our DFT code, r²SCAN+rVV10 relaxation, 2 runs (5 atoms, 300 k-points, spin-polarised, 5 steps): 10 to 14 s each on 16 vCPUs.", "Our DFT code, r²SCAN+rVV10 single point with band energies (5 atoms, 350 k-points, bands at 165 k-points): 13 s on 4 vCPUs (Intel Xeon).", "Our DFT code, r²SCAN+rVV10 single point with density of states (5 atoms, 200 k-points, 1,600-point k-mesh for the density of states): 11 s on 4 vCPUs (Intel Xeon).", "Our DFT code, r²SCAN+rVV10+SOC single point with density of states (5 atoms, 200 k-points, 1,600-point k-mesh for the density of states): 12 s on 16 vCPUs (Intel Xeon).", "Our DFT code, r²SCAN+rVV10 single point with density of states (5 atoms, 1,458 k-points): 62 s on 4 vCPUs (Intel Xeon).", "Our DFT code, r²SCAN+rVV10+SOC single point with density of states (5 atoms, 1,458 k-points): 2.6 min on 4 vCPUs (Intel Xeon).", "Together these used 30 vCPU-minutes."]}}